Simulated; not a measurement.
{"formula": "Cu5SnO4(BO3)2", "space_group": "P2_1/c", "property": "relaxed structure and formation energy", "method": {"name": "r²SCAN", "program": "dft", "known_error": "On oxides and halides in our tests, it missed measured formation enthalpies by 0.07 eV per atom and volumes by 1% on average. Its competing phases and elements may have used any of our builds. Put on one zero, their energies agreed within 0.13 meV per atom in nine of ten, but about one magnetic run in fifty ended in another state."}, "notes": ["The values with spin–orbit coupling rest on a further run, with no atom moved and the spins started along c. All the others leave it out.", "The hull is built from a list of measured and predicted phases of these elements, in the same method. Most of those were relaxed by a learned potential and then loosely by DFT, which in a few left the potential's cell as it was.", "In our tests the cohesive energies of 22 transition metals missed by 0.4 eV per atom on average, and a compound carries its elements' errors in proportion.", "A label such as Cu1 counts that element's sites, in the structure's order.", "r²SCAN can choose the wrong magnetic order, or give one to a crystal that really has none."], "caution": "Some of these results are doubtful; see the notes after them.", "values": {"formation_energy_eV_per_atom": -1.425, "energy_above_hull_meV_per_atom": 43, "cohesive_energy_eV_per_atom": 4.95, "band_gap_eV": 0.96, "density_g_per_cm3": 5.5, "volume_Å3_per_atom": 10.36, "magnetic_order": "ferrimagnetic", "kind_of_order_is_decided_in_this_method": true, "net_moment_μB_per_formula_unit": 1.0, "formation_energy_with_spin_orbit_eV_per_atom": -1.424, "band_gap_with_spin_orbit_eV": 0.95, "dimensions_of_bonding": 3, "is_polar": false, "nearest_neighbours_Å": {"B–O": 1.36, "Cu–O": 1.87, "Sn–O": 2.01}, "neighbours": {"Cu1 and Cu3": "6 O (4 at 1.92 to 2.05 and 2 at 2.63 to 2.67 Å)", "Cu2": "6 O (2 at 1.91, 2 at 2.01 and 2 at 2.55 Å) [CuO₆ octahedron, uneven bonds, angles 83 to 97°]", "Cu4": "6 O (4 at 1.95 to 2.07 and 2 at 2.43 to 2.44 Å) and 1 Cu at 2.85 Å [CuO₆ octahedron, uneven bonds, angles 72 to 112°]", "Cu5": "6 O (4 at 1.90 to 2.00 and 2 at 2.73 to 2.81 Å) and 1 Cu at 2.85 Å [CuO₄ square, angles 82 to 102°; 1 more O at 3.21 Å]", "Cu6": "5 O (4 at 1.87 to 2.03 and 1 at 2.42 Å) [distorted CuO₅ square pyramid; 1 more O at 2.86 Å]", "Sn": "6 O at 2.01 to 2.15 Å [SnO₆ octahedron, angles 76 to 107°]", "B1 and B2": "3 O at 1.36 to 1.38 Å", "O1": "3 Cu (1 at 1.93, 1 at 1.95 and 1 at 2.05 Å) and 1 Sn at 2.11 Å", "O2": "4 Cu (2 at 1.90 to 1.94 and 2 at 2.44 to 2.73 Å) and 1 Sn at 2.01 Å", "O3, O4 and O6": "1 B at 1.36 to 1.38 Å and 3 Cu (2 at 1.92 to 2.07 and 1 at 2.42 to 2.63 Å)", "O5": "1 B at 1.38 Å and 2 Cu at 1.96 and 2.01 Å", "O7 and O8": "1 B at 1.37 Å, 2 Cu (1 at 2.01 to 2.03 and 1 at 2.66 to 2.67 Å) and 1 Sn at 2.05 Å", "O9": "3 Cu (2 at 1.93 and 1 at 1.95 Å) and 1 Sn at 2.15 Å", "O10": "3 Cu (1 at 1.87, 1 at 1.91 and 1 at 2.43 Å) and 1 Sn at 2.02 Å"}, "shortest_distances_of_other_pairs_Å": {"Cu–B": 2.96, "Cu–Sn": 2.98}, "lowest_mixture_of_other_formulas": [{"formula": "CuO", "space_group": "C2/c", "share_of_atoms": 0.444, "formation_energy_eV_per_atom": -0.771, "structure_is_from": "the Materials Project"}, {"formula": "CuB2O4", "space_group": "I-42d", "share_of_atoms": 0.389, "formation_energy_eV_per_atom": -2.092, "structure_is_from": "the Materials Project"}, {"formula": "SnO2", "space_group": "P4_2/mnm", "share_of_atoms": 0.167, "formation_energy_eV_per_atom": -1.869, "structure_is_from": "the Materials Project"}], "energy_above_that_mixture_meV_per_atom": 43}, "structure": {"cell": {"a": 6.397, "b": 9.599, "c": 12.184, "beta": 94.2}, "sites": [["Cu", "2a", 0, 0, 0], ["Cu", "2b", 0.5, 0, 0], ["Cu", "4e", 0.0243, 0.0001, 0.2792], ["Cu", "4e", 0.2028, 0.7339, 0.6233], ["Cu", "4e", 0.2596, 0.5188, 0.9994], ["Cu", "4e", 0.4644, 0.5236, 0.225], ["Sn", "4e", 0.2906, 0.2352, 0.8762], ["B", "4e", 0.1804, 0.7247, 0.3675], ["B", "4e", 0.3188, 0.2477, 0.1287], ["O", "4e", 0.0255, 0.105, 0.8552], ["O", "4e", 0.0948, 0.1092, 0.4111], ["O", "4e", 0.1607, 0.6581, 0.2668], ["O", "4e", 0.1757, 0.6535, 0.4656], ["O", "4e", 0.2124, 0.6336, 0.8673], ["O", "4e", 0.2946, 0.1111, 0.628], ["O", "4e", 0.3268, 0.1745, 0.2259], ["O", "4e", 0.3287, 0.1674, 0.036], ["O", "4e", 0.4311, 0.6396, 0.0955], ["O", "4e", 0.5047, 0.5792, 0.6442]], "relaxed_in": "r²SCAN", "before_relaxation": {"source": "a calculated one from the Open Quantum Materials Database", "space_group": "P2_1/c", "cell": {"a": 6.297, "b": 9.484, "c": 12.213, "beta": 93.49}, "sites": [["Cu", "2a", 0, 0, 0], ["Cu", "2b", 0.5, 0, 0], ["Cu", "4e", 0.0153, 0.0002, 0.2788], ["Cu", "4e", 0.2189, 0.7358, 0.6224], ["Cu", "4e", 0.2575, 0.5173, 0.9993], ["Cu", "4e", 0.4785, 0.5136, 0.2237], ["Sn", "4e", 0.2787, 0.2357, 0.8774], ["B", "4e", 0.1906, 0.7259, 0.3667], ["B", "4e", 0.3038, 0.2428, 0.1299], ["O", "4e", 0.0101, 0.1024, 0.855], ["O", "4e", 0.0744, 0.1064, 0.4151], ["O", "4e", 0.1736, 0.6574, 0.2667], ["O", "4e", 0.1846, 0.6544, 0.4645], ["O", "4e", 0.2234, 0.6296, 0.8649], ["O", "4e", 0.2841, 0.1129, 0.6297], ["O", "4e", 0.3088, 0.1684, 0.2271], ["O", "4e", 0.3107, 0.1623, 0.0368], ["O", "4e", 0.4451, 0.6307, 0.0936], ["O", "4e", 0.4993, 0.5837, 0.644]]}}, "notes_on_the_results": {"notes": ["DFT reaches this structure both by itself and after a learned potential has taken the relaxation's first steps. No distortion of lower symmetry was looked for, except any that an order of spins or orbitals brings, so the crystal may be unstable against one.", "Through its 5 to 6 O, each Cu shares edges with 3 to 6 Cu and 1 to 2 Sn, and corners with 2 to 4 Cu (Cu–O–Cu 87 to 166°), 0 to 2 Sn and 2 to 4 B. Through its 6 O, Sn shares edges with 7 Cu, and corners with 4 Cu and 2 B. Through its 3 O, B1 shares corners with 8 Cu. Through its 3 O, B2 shares corners with 7 Cu and 2 Sn.", "The formation energy is relative to fcc Cu, grey Sn, α-rhombohedral B and O₂ molecules.", "No other structure of this formula was found to lie lower.", "Whether the band gap is direct is left open, since the calculated cell is nearly 2 copies of a smaller one, whose bands it folds together.", "Without a U, the gap in r²SCAN of a compound with moments on an open d shell can be several times too narrow."]}, "run_times": {"relaxation_and_ground_state": ["The learned potential PET-MAD, first guess at the structure, which DFT may not use (72 atoms): 18 s on 4 vCPUs (Intel Xeon).", "r²SCAN single point, 104 runs: from 22 s (72 atoms, 30 k-points, light settings) to 2.6 min (72 atoms, 60 k-points, spin-polarised) on 16 vCPUs (AMD EPYC), summing to 92 min.", "r²SCAN relaxation, 5 runs (72 atoms, spin-polarised): from 49 s (16 k-points, 5 steps) to 99 s (16 k-points, 6 steps) on 16 vCPUs (AMD EPYC), summing to 5.9 min.", "r²SCAN single point with band energies, 4 runs (72 atoms, spin-polarised): from 52 s (16 k-points, bands at 19 k-points) to 4.3 min (60 k-points, bands at 89 k-points) on 16 vCPUs (AMD EPYC), summing to 8.1 min.", "r²SCAN+SOC single point with band energies (72 atoms, 16 k-points, bands at 19 k-points): 3.9 min on 16 vCPUs (AMD EPYC).", "Together these used 29 vCPU-hours."]}}